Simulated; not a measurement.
{"formula": "Zr2TaZn", "space_group": "Pmmm", "property": "plasma frequency and Fermi velocity", "method": {"name": "r²SCAN", "program": "The DFT code and BoltzTraP2 26.3.1", "known_error": "In our tests on 28 metals, its plasma frequencies missed the measured ones by 13% in the median and were mostly too high, most of all in the magnets Fe and FeSn, at 1.7 and 2.6 times the measured."}, "notes": ["BoltzTraP2 interpolated the bands from 416 irreducible k-points. The sums over the Fermi surface are at 300 K, without spin–orbit coupling. The plasma frequency is Drude's, unscreened. All electrons are taken to have one mean free path λ, which isn't calculated. Correlations that make electrons heavier are left out."], "values": {"plasma_frequency_eV": 4.75, "rms_fermi_velocity_1e5_m_per_s": 4.45, "resistivity_times_mean_free_path_1e-16_ohm_m2": 10.5, "lowest_plasma_frequency_eV": 3.52, "highest_plasma_frequency_eV": 5.49, "resistivity_times_mean_free_path_along_best_axis_1e-16_ohm_m2": 7.7, "resistivity_times_mean_free_path_along_worst_axis_1e-16_ohm_m2": 18.7}, "structure": {"cell": {"a": 3.121, "b": 3.729, "c": 6.692}, "sites": [["Zr", "2q", 0, 0, 0.2564], ["Ta", "1f", 0.5, 0.5, 0], ["Zn", "1h", 0.5, 0.5, 0.5]], "relaxed_in": "r²SCAN", "starting_structure": "a calculated one from the Alexandria database"}, "ground_state": {"method": "r²SCAN", "program": "dft", "energy_above_hull_meV_per_atom": 81, "magnetic_order": "none"}, "notes_on_the_results": {"notes": ["The plasma frequency is 5.49 eV along a, 5.01 along b and 3.52 along c, with a root mean square of 4.75. On their own k-mesh, these sums have 0.85 states per eV and atom at the Fermi level.", "The resistivity times λ is 7.70 × 10⁻¹⁶ Ω m² along a, 9.79 along b and 18.7 along c, with a harmonic mean of 10.5."]}, "run_times": {"this_property": ["r²SCAN single point with band energies, 3 runs (4 atoms, 576 k-points): from 15 s (bands at 165 k-points) to 19 s (bands at 416 k-points) on 4 vCPUs (Intel Xeon), summing to 51 s.", "BoltzTraP2, band interpolation and Boltzmann transport, 2 runs (4 atoms, 4 bands): 5 s (165 irreducible k-points) and 5 s (416 irreducible k-points) on 4 vCPUs (AMD EPYC).", "Together these used 4.1 vCPU-minutes."]}}